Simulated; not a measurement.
{"formula": "WPt6Cu", "space_group": "P4/mmm", "property": "orbital make-up of the electronic states", "method": {"name": "r²SCAN, with Löwdin's projections of the states", "program": "our DFT code", "known_error": "In our tests on 61 crystals, our DFT code and VASP agreed within 0.05 eV on a centre and 1 point on a share nine times in ten, but another choice of orbitals often changes a share by 10 to 60% of itself, and typically moves a centre by 0.1 eV, or by 0.3 for an early metal's d and 0.7 for a metal's p."}, "notes": ["Our DFT code projects the states on free atoms' orbitals, made orthogonal by Löwdin's method, and our own script averages over energy, so counts and shares are approximate.", "A shell's centre is the mean energy of the middle 80% of its filled states, over all its element's atoms, and its marks are the means around their 10% and 90% points. Its count includes its share of the bonds, so a formally empty shell has one too.", "Energies are from the Fermi level, and states are counted down to −12 eV, or −17 for W 5d. A shell may have gaps between its marks, so its centre is a mean and needn't be a level. Weight in a distant band can pull a mark far out, and the centre too.", "Densities of states are of both spins, and are converged to about 5%, except beside narrow peaks and in dips. Those at the Fermi level are averaged over about 0.1 eV, so beside a steep edge they take in its tail.", "The rest of the states lies in shells that aren't named, such as most elements' outer s, or in no orbital, as between the atoms. Most metals' empty p shells aren't projected on, so their neighbours' counts and shares take in part of that weight.", "These states are calculated without spin–orbit coupling, which would split Pt 5d and W 5d."], "caution": "The crystal's structure or ground state is in some doubt; see the notes after the results.", "structure": {"cell": {"a": 3.932, "c": 7.679}, "sites": [["W", "1a", 0, 0, 0], ["Pt", "1c", 0.5, 0.5, 0], ["Pt", "1d", 0.5, 0.5, 0.5], ["Pt", "4i", 0, 0.5, 0.2477], ["Cu", "1b", 0, 0, 0.5]], "relaxed_in": "r²SCAN", "starting_structure": "a calculated one from the Open Quantum Materials Database"}, "values": {"filled_shells": {"W 5d": {"electrons_per_atom": 4.8, "centre_eV": -4.08, "lower_mark_eV": -7.0, "upper_mark_eV": -0.8}, "Pt 5d": {"electrons_per_atom": 8.9, "centre_eV": -3.82, "lower_mark_eV": -6.5, "upper_mark_eV": -1.0}, "Cu 3d": {"electrons_per_atom": 9.8, "centre_eV": -2.03, "lower_mark_eV": -3.8, "upper_mark_eV": -0.9}}, "states_at_the_fermi_level_per_eV_per_atom": 0.58, "mean_states_per_eV_per_atom_in_ranges_from_the_fermi_level": {"−1.5 to 0 eV": 1.08, "−0.3 to 0 eV": 0.87, "0 to 0.3 eV": 0.5, "0 to 1.5 eV": 0.7}, "shares_at_the_fermi_level_percent": {"Pt 5d": 74, "W 5d": 12, "Cu 3d": 5, "the rest": 9}, "states_at_the_fermi_level_per_eV_per_atom_of_its_element": {"W 5d": 0.57, "Pt 5d": 0.57, "Cu 3d": 0.23}}, "ground_state": {"method": "r²SCAN", "program": "our DFT code", "energy_above_hull_meV_per_atom": 29, "magnetic_order": "none"}, "notes_on_the_results": {"notes": ["Within 1.5 eV of the Fermi level the density of states, per eV and atom and averaged over about 0.1 eV, is highest (1.54) at −1.35 eV. Within 1.5 eV of the Fermi level it is lowest (0.48) at +0.10 eV.", "The remaining notes are on the crystal's structure and ground state.", "The crystal lies 29 meV per atom above another structure of this formula, one built by analogy with a form of UPt₆Cu, in space group P4/mmm too but with its atoms arranged differently."]}, "run_times": {"this_property": ["Our DFT code, r²SCAN single point with density of states (8 atoms, 405 k-points, 2,601-point k-mesh for the density of states): 12 s on 16 vCPUs (AMD EPYC)."]}}